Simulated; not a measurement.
{"formula": "ScRuIrSi", "space_group": "F-43m", "property": "optical response and colour of a metal", "method": {"name": "r²SCAN", "program": "dft", "known_error": "In our tests on 21 metals, its reflectance near 633 nm missed the measured one by 4 percentage points in the median, but by 19 to 28 in copper, TiN and AuAl₂, and in an earlier test by 38 in VN."}, "notes": ["The spectrum is that of independent particles, without local fields or spin–orbit coupling. The free electrons' damping isn't calculated, but taken as 0.1 eV. The transitions between bands are smeared by 0.1 eV, and their lifetimes, which would smooth peaks and dips, are left out.", "A reflectance is a flat surface's at normal incidence, and the colour is that of its mirror reflection in daylight. They and ε are means over polarisations. The film is free-standing and has that mean ε, and the sunlight is AM1.5G. The sphere is far smaller than the wavelength, and a value for a range is a mean over photon energy. The dip is the lowest clear local minimum from 390 to 750 nm, and its place is only rough."], "caution": "Some of these results are doubtful; see the notes after them.", "values": {"unscreened_plasma_energy_of_free_electrons_eV": null, "lowest_plasmon_eV": null, "interband_onset_eV": null, "reflectance_percent": {"450 nm": 40, "550 nm": 52, "633 nm": 51, "650 nm": 52}, "permittivity_at_633_nm": {"ε1": 16, "ε2": 24}, "dip_in_reflectance": {"wavelength_nm": 400, "reflectance_percent": 39}, "interband_ε2": {"0.5 eV": 11, "0.75 eV": 11, "1 eV": 11, "1.25 eV": 15, "1.5 eV": 26, "2 eV": 23, "3 eV": 12, "5 eV": 21}, "colour_CIELAB": {"L*": 77, "a*": -5, "b*": 10, "C*": 11}, "sunlight_absorbed_by_an_opaque_piece_percent": 50, "daylight_through_a_10_nm_film_percent": 18, "absorption_of_a_small_sphere_in_water_um2_per_um3": {"400 to 700 nm": 9.9, "700 to 1350 nm": 2.1}, "mean_interband_ε2_from_800_to_2500_nm": 15}, "structure": {"cell": {"a": 6.095}, "sites": [["Sc", "4a", 0, 0, 0], ["Ru", "4c", 0.25, 0.25, 0.25], ["Ir", "4d", 0.75, 0.75, 0.75], ["Si", "4b", 0.5, 0.5, 0.5]], "relaxed_in": "r²SCAN", "starting_structure": "a calculated one from the Alexandria database"}, "ground_state": {"method": "r²SCAN", "program": "dft", "energy_above_hull_meV_per_atom": 43, "magnetic_order": "none"}, "notes_on_the_results": {"notes": ["In this method it is a semimetal, whose few free carriers depend on how the Fermi level is smeared. Their plasma energy comes out about 0.6 eV, which is too rough to count as a value, and the plasmon gets none either.", "Up to 8 eV, the mean ε₂ of the transitions between bands has local peaks of 25 at 1.6 eV, 20 at 3.8 eV and 23 at 4.8 eV. It is already over 1 at 0.3 eV, the lowest energy that is looked at, so no onset is given.", "Between 0.5 and 5 eV, a small sphere of it in water absorbs with its most prominent peak at 2.64 eV, where its cross-section for each volume is 16 μm² per μm³ and ε is 4.0 + 14i. By 5 eV that cross-section has risen further, to 25. The sphere's plasmon needs ε₁ near −3.5 and a small ε₂.", "The remaining notes are on the crystal's structure and ground state.", "The ground state's bands, in r²SCAN, touch or overlap only slightly, and that functional can close a real gap."]}, "run_times": {"this_property": ["r²SCAN single point with independent-particle optics (4 atoms, 1,024 k-points, 58 bands, k·p interpolation between the k-points): 20 s on 4 vCPUs (AMD EPYC)."]}}